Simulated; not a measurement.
{"formula": "Sr5Ga2Ge", "space_group": "I4/mcm", "property": "Bader charges", "method": {"name": "r²SCAN, with Bader's analysis of the density", "program": "our DFT code", "known_error": "In our tests on over 100 crystals, our DFT code's and VASP's mean charges of an element differed by 0.01 e in the median, and by about 0.3 e at most, in perchlorates, where our DFT code's match a calculation with all the electrons."}, "notes": ["A Bader charge is not an oxidation state: in a salt it's usually smaller, and in an alloy it also counts how the atoms share the space.", "Our own script averages the atoms' charges, and gives any maximum of the density on a bond between two like atoms of a non-metal or metalloid to those atoms.", "Electrons between the atoms, as in an electride, count as an atom's unless the density has a maximum there."], "caution": "The crystal's structure or ground state is in some doubt; see the notes after the results.", "values": {"mean_charges_e": {"Sr": 1.21, "Ga": -1.7, "Ge": -2.64}, "mean_basin_volumes_Å3": {"Sr": 25.0, "Ga": 42.5, "Ge": 62.3}}, "structure": {"cell": {"a": 8.262, "c": 15.976}, "sites": [["Sr", "4c", 0, 0, 0], ["Sr", "16l", 0.1803, 0.6803, 0.145], ["Ga", "8h", 0.395, 0.895, 0], ["Ge", "4a", 0, 0, 0.25]], "relaxed_in": "r²SCAN", "starting_structure": "a calculated one from the Alexandria database"}, "ground_state": {"method": "r²SCAN", "program": "our DFT code", "energy_above_hull_meV_per_atom": 39, "magnetic_order": "ferromagnetic", "kind_of_order_is_decided_in_this_method": false}, "notes_on_the_results": {"notes": ["The remaining notes are on the crystal's structure and ground state.", "The magnetic order is undecided, since the lowest states are too close to rank with confidence. DFT often gives a metal weak moments that the real one lacks, so this one's may not be real."]}, "run_times": {"this_property": ["Our DFT code, r²SCAN single point with Bader charges (16 atoms, 200 k-points, spin-polarised): 62 s on 16 vCPUs (AMD EPYC)."]}}